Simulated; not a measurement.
{"formula": "PbCu(SO4)(OH)2", "space_group": "P2_1/m", "property": "band gap and magnetic moments under pressure", "method": {"name": "r²SCAN+rVV10, from cells of slightly less and more volume with the shape and atoms relaxed, at 0 K", "program": "dft", "known_error": "In our tests of r²SCAN on nine mostly stiff crystals without moments, the gap's dE/d ln V was on average 1.0 eV from the measured one and its dE/dP 7 meV per GPa, though a soft crystal's error per GPa can be many times that, and those tests say nothing of a magnet's slopes."}, "notes": ["Its molecules, chains or layers are only weakly bound to one another, so the modulus, and any slope per GPa, is rough.", "The slopes leave out spin–orbit coupling, which can change them.", "The remaining notes are on the crystal's structure and ground state.", "r²SCAN binds monovalent Cu in oxides too weakly against divalent Cu and the metal, by about 0.1 eV for each Cu atom in our test against measurement. So it makes Cu₂O unstable against CuO and Cu, though the real one is stable.", "A non-collinear magnetic order, of which none was calculated, may be lower.", "Without a U, the gap in r²SCAN+rVV10 of a compound with moments on an open d shell can be several times too narrow.", "r²SCAN+rVV10 can choose the wrong magnetic order, or give one to a crystal that really has none."], "caution": "Some of these results are doubtful; see the notes after them.", "structure": {"cell": {"a": 4.628, "b": 5.59, "c": 9.799, "beta": 105.2}, "sites": [["Pb", "2e", 0.0129, 0.25, 0.3434], ["Cu", "2a", 0, 0, 0], ["H", "2e", 0.2464, 0.25, 0.8635], ["H", "2e", 0.6042, 0.25, 0.0555], ["S", "2e", 0.5418, 0.25, 0.6681], ["O", "2e", 0.2191, 0.25, 0.6667], ["O", "2e", 0.2548, 0.25, 0.9639], ["O", "2e", 0.5743, 0.25, 0.5229], ["O", "2e", 0.8268, 0.25, 0.095], ["O", "4f", 0.3179, 0.5325, 0.2534]], "relaxed_in": "r²SCAN+rVV10", "starting_structure": "a measured one from the Crystallography Open Database"}, "values": {"gap_slope_with_pressure_meV_per_GPa": 1.0, "gap_slope_with_log_volume_eV": -0.05, "least_direct_gap_slope_with_log_volume_eV": -0.18, "log_moment_slope_with_log_volume": 0.02, "hydrostatic_bulk_modulus_GPa": 51.4}, "ground_state": {"method": "r²SCAN+rVV10", "program": "dft", "energy_above_hull_meV_per_atom": 10, "band_gap_eV": 1.43, "band_gap_with_spin_orbit_eV": 1.41, "magnetic_order": "ferromagnetic", "kind_of_order_is_decided_in_this_method": false}, "notes_on_the_results": {"notes": ["With 2% less and more volume (steps of 0.02 in ln V), and the shape and atoms relaxed, in the same magnetic order, the pressure changes by +1.11 and −0.95 GPa, which is a bulk modulus of 51.4 GPa. Each 1% of volume changes a by 0.38%, b by 0.26% and c by 0.40%, and the angles too.", "The r²SCAN+rVV10 gap changes by +1 meV when squeezed and by −1 meV when stretched, so dE/d ln V is −0.05 eV and dE/dP is 1.0 meV per GPa.", "The least direct gap changes by +3 meV when squeezed and by −4 meV when stretched, so its dE/d ln V is −0.18 eV and its dE/dP is 3.6 meV per GPa.", "The integral of the spin density's size, which is 0.10 μB per atom, changes by −0.04% when squeezed and by +0.04% when stretched, so d ln m/d ln V is 0.02. The net moment doesn't change.", "A slope of under 1 eV in the volume is within the method's error, so even its sign is unsure.", "The remaining notes are on the crystal's structure and ground state.", "The magnetic order is undecided, since the lowest states are too close to rank with confidence.", "The gap depends on the order: in r²SCAN+rVV10 and on the same k-points, another state, with opposed spins and no net moment, has a gap that is 0.50 eV wider."]}, "run_times": {"this_property": ["r²SCAN+rVV10 relaxation in a fixed cell, 7 runs (22 atoms, 168 k-points, spin-polarised): from 20 s (1 step) to 66 s (8 steps) on 16 vCPUs (AMD EPYC), summing to 5.1 min.", "r²SCAN+rVV10 single point with band energies, 3 runs (22 atoms, 168 k-points, bands at 62 k-points, spin-polarised): 19 to 21 s each on 16 vCPUs (AMD EPYC), summing to 61 s.", "Together these used 98 vCPU-minutes."]}}